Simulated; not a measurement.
{"formula": "Ti2FeRh9", "space_group": "P4/mmm", "property": "magnetocrystalline anisotropy and orbital moments", "method": {"name": "r²SCAN with spin–orbit coupling, in the projected form, by second variation, summed by tetrahedra", "program": "dft", "known_error": "On 20 ferromagnetic metals in our tests, given their measured structures and orders, it had the measured easy direction for 16 and the anisotropy constant within a factor of two for 10, but another order can reverse its sign. r²SCAN has no unique form for spins that can tilt. On 60 random magnets with small cells, in the DFT code but with smearing, older PAW data and coarser k-meshes, the spin–orbit part in its multicollinear form, which we trust less, differed from the projected form's by a median of 21%, and had the other sign for 6. In the projected form, second variation came within 10% of self-consistent runs for 56 of the 58 of those that had both."}, "notes": ["The anisotropy is for 0 K, and includes the dipolar energy. We haven't tested the orbital moments against measurements.", "An element's sites are numbered as they come in the structure.", "The remaining notes are on the crystal's structure and ground state.", "r²SCAN puts the magnetic metals Cr, Fe and Co too low in energy beside many of their compounds, so one that has been made can seem unstable, most of all where that element is among its competing phases.", "r²SCAN can give a metal moments that are too large, or that the real one lacks, and can choose the wrong order."], "values": {"anisotropy_constant_MJ_per_m3": -0.31, "anisotropy_energy_meV_per_magnetic_atom": -0.32, "easy_plane_at_right_angles_to": "c", "direction_is_clear_of_the_k_point_error": true, "field_that_turns_it_out_of_the_plane_T": 3.3, "spin_magnetisation_T": 0.24, "orbital_moments_μB": {"spins along c": {"Fe": 0.054, "Rh2": 0.002, "Rh3": 0.003, "Rh4": 0.006}, "spins along a": {"Fe": 0.054, "Rh2": 0.003, "Rh3": 0.001, "Rh4": 0.003}}}, "structure": {"cell": {"a": 3.805, "c": 11.422}, "sites": [["Ti", "2g", 0, 0, 0.3323], ["Fe", "1a", 0, 0, 0], ["Rh", "1c", 0.5, 0.5, 0], ["Rh", "2e", 0, 0.5, 0.5], ["Rh", "2h", 0.5, 0.5, 0.3323], ["Rh", "4i", 0, 0.5, 0.1642]], "relaxed_in": "r²SCAN", "starting_structure": "a calculated one from the Alexandria database"}, "ground_state": {"method": "r²SCAN", "program": "dft", "energy_above_hull_meV_per_atom": 7, "magnetic_order": "ferromagnetic"}, "notes_on_the_results": {"notes": ["Spin–orbit coupling is added to the collinear state by second variation. In r²SCAN the spin moments within atomic spheres are Ti −0.10, Fe 3.33, Rh1 0.16, Rh2 −0.04, Rh4 0.13 μB.", "The spins lie in the plane at right angles to c. Along c they cost 0.319 meV per magnetic atom more, so K = −0.309 MJ/m³, to within about 0.027 from the k-points and how they are summed.", "In meV per magnetic atom, the energy along a less that along c is made of −0.268 from spin–orbit coupling in second variation with smearing, +0.009 from removing the smearing and −0.059 from the dipolar fields between the atoms (without a sample's shape). Half the change in each element's spin–orbit energy is Ti +0.003, Fe +0.105, Rh −0.372. That splits what two elements cause together equally between them, and would add up to the first part if second order were exact.", "Orbital moments are means over a site's atoms, projected on orthogonalised (Löwdin) atomic orbitals, in second variation, and positive where parallel to the atom's spin.", "As a magnet it has no easy axis, and so no magnetic hardness.", "The dipolar part is summed over the spin density of the run without spin–orbit coupling. It leaves out each atom's field on itself, taking an atom to be all the points that lie nearest to it. With touching spheres as the atoms, it would be −0.060 meV per magnetic atom, in place of −0.059.", "In its projected form, r²SCAN sees the spin density only along the direction that is being tested, so a tilt of the spins away from that direction has no exchange field.", "The finest k-mesh has 2,304 points. The directions' energies are summed on it by tetrahedra, which have no smearing but converge more slowly with the k-mesh. The density, the spin and orbital moments and the elements' shares have a Gaussian smearing of 0.1 eV. The PAW data and the cutoff, of 561 eV, are the defaults of the DFT code."]}, "run_times": {"this_property": ["r²SCAN single point (12 atoms, 288 k-points, spin-polarised): 41 s on 4 vCPUs (Intel Xeon).", "NumPy and SciPy, dipolar sum over the spin density: 6 s on 4 vCPUs (Intel Xeon).", "r²SCAN single point with force-theorem magnetic anisotropy, continued from the converged state (12 atoms, 288 k-points, 2,304-point k-mesh for the non-self-consistent bands, spin-polarised): 5.6 min on 4 vCPUs (Intel Xeon).", "Together these used 26 vCPU-minutes."]}}